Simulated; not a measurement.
{"formula": "FeSe2", "space_group": "Pnnm", "property": "point defect", "of": {"defect": "Br on Se's site"}, "method": {"name": "r²SCAN supercell at one k-point, searched from several starting structures in PBEsol, corrected for its size, and set against HSE06's band edges", "program": "VASP 6.6.1, with our DFT code for the band edges and the permittivity, and pydefect 0.10.1 for the correction"}, "notes": ["Charges from +1 to −1 were calculated, in a supercell of 48 atoms whose images lie 9.6 Å apart. There, at one mean-value k-point, away from Γ, VASP relaxed ten defect structures with PBEsol, and then, with r²SCAN, the best at each charge that the defect held. A relaxation stops, often at its first step in the second functional, once it is predicted to gain under 4 meV more in the first or 8 meV in the second, and that gain is counted. One that runs out of steps may have up to 50 meV left. The size correction (after Kumagai and Oba) uses a static permittivity of 18 to 27 by axis.", "Br₂ is taken as no richer than at 1000 K and 1 bar, and all else is at 0 K."], "structure": {"cell": {"a": 4.783, "b": 5.759, "c": 3.583}, "sites": [["Fe", "2a", 0, 0, 0], ["Se", "4g", 0.2133, 0.3697, 0]], "relaxed_in": "r²SCAN", "starting_structure": "a measured one from the Crystallography Open Database"}, "values": {"host_band_gap_eV": 1.59, "stable_charges": [1, 0, -1], "transition_levels": [{"charges": "+1/0", "above_valence_band_eV": 0.86, "below_conduction_band_eV": 0.73}, {"charges": "0/-1", "above_valence_band_eV": 1.32, "below_conduction_band_eV": 0.27}], "formation_energy_with_fermi_level_at_valence_band_top_eV": {"+1": 1.4, "0": 2.25, "-1": 3.57}, "formation_energy_with_fermi_level_in_mid_gap_eV": 2.19, "growth_for_these_energies": {"favours_the_defect": "most", "chemical_potentials_from_elements_at_0_K_eV": {"Br": -1.08, "Se": 0.0}, "in_equilibrium_with": ["the phases into which the crystal would decompose, in its place", "Br₂ gas at 1000 K and 1 bar", "elemental Se"]}, "unpaired_electrons": {"+1": 0, "0": 1, "-1": 0}, "capture_of_a_carrier": {"charge_before": 0, "captures": "hole", "zero_phonon_line_eV": 0.86, "relaxation_energy_eV": 0.14, "mean_phonon_energy_meV": 29, "huang_rhys_factor": 4.9, "classical_barrier_to_nonradiative_capture_eV": 0.89, "emission_peak_if_radiative_eV": 0.71, "emission_width_at_300_K_eV": 0.21}}, "ground_state": {"method": "r²SCAN", "program": "our DFT code", "energy_above_hull_meV_per_atom": 21, "magnetic_order": "none"}, "notes_on_the_results": {"notes": ["Aligned by the mean electrostatic potential, HSE06's valence-band top lies 0.50 eV below r²SCAN's, and its conduction-band bottom 0.34 eV above r²SCAN's, whose gap is 0.76 eV with the supercell's settings. Unless it is said below, a deep level stays put while those edges move, so its depth changes by that edge's shift.", "At a charge of +1, it has 3 Fe at 2.37 to 2.42 Å and 1 Se at 2.73 Å, where Se had 3 Fe at 2.37 Å and 1 Se at 2.53 Å. At a charge of 0, with one unpaired electron and 68% of the atoms' spin on one Se and three Fe, it has 3 Fe at 2.38 to 2.42 Å and 1 Se at 2.88 Å, where Se had 3 Fe at 2.37 Å and 1 Se at 2.53 Å. At a charge of −1, it has 3 Fe at 2.40 Å, where Se had 3 Fe at 2.37 Å and 1 Se at 2.53 Å (of which 1 Se is now 2.95 Å away).", "These energies put the crystal 21 meV per atom above its competing phases of other formulas, which is within the functional's error, so it is taken as level with them, which narrows the chemical potentials' range or fixes them.", "At a charge of 0 the defect can capture a hole from the valence-band top, which frees 0.86 eV. The atoms then move, by 1.5 amu^½ Å in mass-weighted distance, and give 0.14 eV to phonons, so the emission peaks at 0.71 eV. By the forces that set off that motion, the phonons' mean energy is 29 meV, and so the Huang–Rhys factor is 4.9. That makes the band 0.15 eV wide at half its height in the cold, and 0.21 eV at 300 K. The two states' parabolas cross 0.89 eV up, which is the classical barrier to capture without light. Any error in HSE06's gap passes into these energies. Stiff modes rule the phonons' mean energy, so the Huang–Rhys factor is a lower bound. In our tests in GaN, this method's emission peaks were 0.15 to 0.9 eV too low.", "The level (0/−1) lies inside r²SCAN's own conduction band, and would leave the gap if it moved with that edge to HSE06's. Only the nearest neighbours are listed, so longer bonds may be left out. HSE06 may make the gap of a non-magnetic compound of Fe far too wide, as it does pyrite's by over 1 eV, so levels may lie nearer one edge or both than is given. The edges' error also passes into the formation energies of charged states, and of those with a shallow or localised carrier.", "The remaining notes are on the crystal's structure and ground state.", "At its size, the gap in r²SCAN is typically 20 to 40% too narrow, by our tests, and can be under half the real one."], "on_the_method": {"known_error": "Twenty donors' levels were 0.15 eV from measured ones on average, but the seven deeper than 0.1 eV were 0.4 off and the worst 1.4; formation energies were 0.5 eV off for Schottky and Frenkel pairs, nearly all in halides, and a like calculation of neutral oxygen vacancies was 0.8 eV off."}}, "run_times": {"this_property": ["Our DFT code, r²SCAN single point (6 atoms, 90 k-points): 5 s on 4 vCPUs (AMD EPYC).", "Our DFT code, HSE06 single point with band energies (6 atoms, 192 k-points, bands at 8 k-points): 1.9 min on 16 vCPUs (AMD EPYC).", "Our DFT code, r²SCAN single point with band energies (6 atoms, 250 k-points, bands at 4 k-points): 8 s on 4 vCPUs (AMD EPYC).", "Our DFT code, r²SCAN DFPT Γ-point phonons, permittivity and Born charges with their ground state (6 atoms, 240 k-points, further k-points of its own for the field's response): 24 s on 16 vCPUs (AMD EPYC).", "pydefect, finite-size charge corrections, 12 runs: 2 s each on 4 vCPUs (AMD EPYC), summing to 24 s.", "Its runs, timed or not, include those on the perfect crystal, and any on an element, but not those behind its hull of competing phases."]}}